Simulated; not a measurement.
{"formula": "Tb5Tl3", "space_group": "P6_3/mcm", "property": "optical response and colour of a metal", "method": {"name": "r²SCAN", "program": "our DFT code", "known_error": "In our tests on 21 metals, its reflectance near 633 nm missed the measured one by 4 percentage points in the median, but by 19 to 28 in copper, TiN and AuAl₂, and in an earlier test by 38 in VN."}, "notes": ["The spectrum is that of independent particles, without local fields or spin–orbit coupling. The free electrons' damping isn't calculated, but taken as 0.1 eV. The transitions between bands are smeared by 0.1 eV, and their lifetimes, which would smooth peaks and dips, are left out.", "A reflectance is a flat surface's at normal incidence, and the colour is that of its mirror reflection in daylight. They and ε are means over polarisations. The film is free-standing and has that mean ε, and the sunlight is AM1.5G. The sphere is far smaller than the wavelength, and a value for a range is a mean over photon energy.", "The 4f electrons of Tb are held in the core, so every transition from or to them is missing.", "The lowest plasmon is taken as the first energy at which ε₁ rises through zero with an ε₂ under 2, or under 5 if that zero is sharp. The strongest peak of energy loss can lie far higher. Over 8 eV ε₁ often grazes zero, so the plasmon can be many eV wide, and another zero could have counted. Its energy hasn't been tested against measurement.", "The remaining notes are on the crystal's structure and ground state.", "A real form can lie above another if it is made at high pressure or temperature. DFT can also misrank two forms, as r²SCAN puts rutile above anatase, and hcp Co above bcc.", "Tb is calculated as trivalent, with its 4f electrons held in the core, so their moment and levels are left out. Its PAW file is pslibrary's, regenerated with an added f projector that was set by agreement with VASP.", "The ground state's values with spin–orbit coupling are our DFT code's without it, plus the changes that VASP finds in r²SCAN, since our DFT code can't add it with our PAW files that hold 4f electrons in the core."], "caution": "The crystal's structure or ground state is in some doubt; see the notes after the results.", "structure": {"cell": {"a": 8.998, "c": 6.693}, "sites": [["Tb", "4d", "1/3", "2/3", 0], ["Tb", "6g", 0.2367, 0, 0.25], ["Tl", "6g", 0.5972, 0, 0.25]], "relaxed_in": "r²SCAN", "starting_structure": "a measured one from the Crystallography Open Database"}, "values": {"unscreened_plasma_energy_of_free_electrons_eV": 1.76, "least_unscreened_plasma_energy_over_polarisations_eV": 1.55, "polarisation_of_plasmon_and_onset": "along c", "lowest_plasmon_eV": 12.6, "interband_onset_eV": null, "reflectance_percent": {"450 nm": 45, "550 nm": 54, "633 nm": 53, "650 nm": 52}, "permittivity_at_633_nm": {"ε1": 1.1, "ε2": 19}, "interband_ε2": {"0.5 eV": 48, "0.75 eV": 31, "1 eV": 22, "1.25 eV": 20, "1.5 eV": 23, "2 eV": 20, "3 eV": 8.0, "5 eV": 9.4}, "colour_CIELAB": {"L*": 77, "a*": 0, "b*": 8, "C*": 8}, "sunlight_absorbed_by_an_opaque_piece_percent": 49, "daylight_through_a_10_nm_film_percent": 29, "width_of_hyperbolic_range_eV": 0.0, "absorption_of_a_small_sphere_in_water_um2_per_um3": {"400 to 700 nm": 21, "700 to 1350 nm": 5.6}, "mean_interband_ε2_from_800_to_2500_nm": 27}, "ground_state": {"method": "r²SCAN", "program": "our DFT code", "energy_above_hull_meV_per_atom": 19, "magnetic_order_without_4f_moments": "none"}, "notes_on_the_results": {"notes": ["The free electrons' plasma energy is 1.76 eV (1.5 across c and 2.1 along c). The plasmon is given for light polarised along c, where the crystal conducts best. That polarisation's ε₁ first rises through zero at 0.55 eV, but with an ε₂ of 35 that is too damped to count as a plasmon. The lowest zero that is sharp, or has little loss, is the plasmon at 12.60 eV.", "Up to 8 eV, the mean ε₂ of the transitions between bands has a local peak of 11 at 4.7 eV. For light polarised along c, the ε₂ of the transitions between bands is already over 1 at 0.3 eV, the lowest energy that is looked at, so no onset is given. A clear window, in which it stays under 1 just above the plasmon, is looked for only where the plasmon lies under 5 eV.", "At 633 nm, by axis, ε is 3.8 + 19i across c and −4.5 + 20i along c. Depending on the polarisation, it reflects 50% across c and 58% along c, a contrast of 9 points by the unrounded values.", "Between 0.5 and 5 eV, a small sphere of it in water absorbs with its most prominent peak at 3.88 eV, where its cross-section for each volume is 41 μm² per μm³ and ε is 0.28 + 6.9i for the polarisation that absorbs most. By 5 eV that cross-section has risen further, to 56. The sphere's plasmon needs ε₁ near −3.5 and a small ε₂.", "From 1.67 eV to 2.08 eV, ε₁ is negative for one polarisation and positive for another, and that is the widest of several such stretches. But to count as hyperbolic it has to be larger in size than ε₂ in both, and no such range is 0.05 eV wide. Within that stretch it comes nearest at 1.95 eV, where ε is 3.9 + 19i across c and −4.4 + 20i along c.", "The remaining notes are on the crystal's structure and ground state.", "Another structure of this formula, one from the Materials Project in space group I4/mcm, lies 14 meV per atom below the crystal.", "Its lanthanide's own metal may have a lower magnetic order or stacking than we have counted, which could raise the energy above the hull slightly.", "In r²SCAN the crystal came out without moments, but a metal with much Tb can have a lower state with weak 5d moments, as the element has. Its formation energy, and any height above the hull, would then be slightly too high."]}, "run_times": {"this_property": ["Our DFT code, r²SCAN single point with independent-particle optics (16 atoms, 175 k-points, 177 empty bands): 70 min on 4 vCPUs (AMD EPYC)."]}}